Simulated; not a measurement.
{"formula": "PbSiO3", "space_group": "P2/c", "property": "a structure, formation energy and energy above competing phases from up to four learned potentials", "method": {"name": "a look by learned potentials, starting from the crystal as relaxed in r²SCAN", "program": "UPET 0.3.1; MACE 0.3.16; ASE 3.30", "run_in": "the learned potential PET-MAD", "as_run": ["Learned potentials relaxed the crystal again, with its symmetry kept, so the structure and all values here come from their relaxations and not from DFT's. They give no moments and no gap. This is PET-MAD's structure."], "in_general": "Up to four learned potentials, and not DFT, relax the crystal, its elements and its likeliest competing phases: PET-MAD 1.6 and PET-OMATPES, which learned r²SCAN, and PET-OMat and MACE-MPA-0, which learned PBE. The first that suits it gives the values. None has dispersion or tells magnetic orders apart. For nine in ten dense, nonmagnetic crystals, volume was within 1% of r²SCAN's, and energy above competing phases within 25 meV per atom. ASE relaxes each structure, and our own scripts compare their energies. A gas is taken as a solid, with a fixed correction to r²SCAN's gas in the potentials that learned that functional."}, "notes": ["potential | learned from | space group | volume (Å³ per atom) | formation energy (eV per atom) | height above the lowest mixture (meV per atom)", "Fixed settings of the potentials' relaxations of a crystal and its competing phases, unless a run says otherwise: BFGS moves the atoms and the cell together, in steps of up to 0.15 Å, until the forces are under 0.003 eV/Å or ten energies in a row lie within 0.04 meV per atom. It stops after 300 steps, or fewer in a cell of over 20 atoms, and has then settled only if its energy moved by under 2 meV per atom in the last fifth of those steps."], "structure": {"cell": {"a": 11.251, "b": 7.059, "c": 13.023, "beta": 119.75}, "sites": [["Pb", "4g", 0.1284, 0.4395, 0.1747], ["Pb", "4g", 0.1998, 0.1942, 0.9002], ["Pb", "4g", 0.4365, 0.117, 0.3464], ["Si", "4g", 0.1382, 0.0943, 0.6079], ["Si", "4g", 0.2497, 0.3194, 0.4623], ["Si", "4g", 0.4634, 0.3729, 0.8456], ["O", "2a", 0, 0, 0], ["O", "2f", 0.5, 0.7268, 0.25], ["O", "4g", 0.1006, 0.2153, 0.695], ["O", "4g", 0.1412, 0.4552, 0.3567], ["O", "4g", 0.1839, 0.2611, 0.5456], ["O", "4g", 0.2465, 0.0734, 0.1688], ["O", "4g", 0.2832, 0.1313, 0.4114], ["O", "4g", 0.3629, 0.4482, 0.2887], ["O", "4g", 0.388, 0.4444, 0.5445], ["O", "4g", 0.4002, 0.209, 0.8912]], "relaxed_in": "r²SCAN", "starting_structure": "a measured one from the Crystallography Open Database"}, "values": {"volume_in_a_learned_potential_at_its_own_relaxed_structure_in_Å³_per_atom": 14.99, "formation_energy_in_a_learned_potential_at_its_own_relaxed_structures_in_eV_per_atom": -2.376, "energy_above_competing_phases_in_a_learned_potential_at_its_own_relaxed_structures_in_meV_per_atom": -19}, "notes_on_the_results": {"notes": ["Learned potentials relaxed the crystal again, with its symmetry kept, so the structure and all values here come from their relaxations and not from DFT's. They give no moments and no gap. This is PET-MAD's structure.", "Relaxed PbSiO₃: space group P2/c, 60 atoms in the primitive cell, 14.99 Å³ per atom, 6.28 g/cm³", "{\"group\": \"P2/c\", \"cell\": {\"a\": 11.243, \"b\": 7.065, \"c\": 13.043, \"beta\": 119.74}, \"sites\": [[\"Pb\", \"4g\", 0.1282, 0.4376, 0.1753], [\"Pb\", \"4g\", 0.1975, 0.1918, 0.8985], [\"Pb\", \"4g\", 0.437, 0.1167, 0.3466], [\"Si\", \"4g\", 0.1382, 0.0955, 0.6074], [\"Si\", \"4g\", 0.2495, 0.3209, 0.4619], [\"Si\", \"4g\", 0.4631, 0.3728, 0.8456], [\"O\", \"2a\", 0, 0, 0], [\"O\", \"2f\", 0.5, 0.7265, 0.25], [\"O\", \"4g\", 0.0996, 0.2164, 0.6939], [\"O\", \"4g\", 0.1414, 0.4578, 0.3569], [\"O\", \"4g\", 0.183, 0.2624, 0.5445], [\"O\", \"4g\", 0.2477, 0.0708, 0.1683], [\"O\", \"4g\", 0.2823, 0.1332, 0.4102], [\"O\", \"4g\", 0.3627, 0.4481, 0.2887], [\"O\", \"4g\", 0.3882, 0.4445, 0.5446], [\"O\", \"4g\", 0.3999, 0.2085, 0.8908]]}", "Neighbours: Pb1 has 6 O (3 at 2.30 to 2.49 and 3 at 2.85 to 2.97 Å) [2 more O at 3.43 to 3.47 Å]. Pb2 has 5 O (4 at 2.33 to 2.55 and 1 at 2.94 Å) [1 more O at 3.28 Å]. Pb3 has 4 O (2 at 2.27, 1 at 2.45 and 1 at 2.47 Å) [PbO₄, all to one side, with angles of 73 to 152°]. Si1, Si2 and Si3 have 4 O at 1.60 to 1.65 Å [SiO₄ tetrahedron, angles 103 to 116°]. O1 has 2 Si at 1.63 Å (180° apart). O2 and O9 have 2 Si at 1.64 to 1.65 Å (129 to 130° apart). O3 has 1 Si at 1.64 Å and 3 Pb (1 at 2.33, 1 at 2.49 and 1 at 2.94 Å). O4 has 1 Si at 1.62 Å and 3 Pb (1 at 2.30, 1 at 2.55 and 1 at 2.85 Å). O5 has 2 Si at 1.64 and 1.65 Å (149° apart) and 1 Pb at 2.97 Å. O6 has 1 Si at 1.60 Å and 2 Pb at 2.27 and 2.94 Å. O7, O8 and O10 have 1 Si at 1.61 to 1.62 Å and 2 Pb at 2.27 to 2.47 Å. The shortest Si–Si distance is 2.97 Å, Pb–Si 3.38 Å and Pb–Pb 3.45 Å.", "PET-MAD | r²SCAN | P2/c | 14.99 | −2.376 | −19", "PET-OMATPES | r²SCAN | P2/c | 14.94 | −2.355 | −18", "PET-OMat | PBE | P2/c | 15.68 | −2.177 | −11", "MACE-MPA-0 | PBE | P2/c | 15.65 | −2.130 | −10", "Each potential's energies are on its own scale. It relaxed the elements too, and the listed phases that were likeliest to compete: 12 compounds of other formulas. In PET-MAD the energy above these competing phases is −19 meV per atom, which is the height above the mixture.", "In PET-MAD and PET-OMATPES, the lowest mixture is 80% Pb₃Si₂O₇ (from the Materials Project, space group R-3c) and 20% SiO₂ (from the Materials Project, space group P3_221), by atoms. In PET-OMat and MACE-MPA-0, it is 80% Pb₃Si₂O₇ (from the Materials Project, space group R-3c) and 20% SiO₂ (from the Materials Project, space group I-42d), by atoms.", "Relaxing the crystal took 16 steps in PET-MAD, 17 steps in PET-OMATPES (from PET-MAD's result), 32 steps in PET-OMat and 40 steps in MACE-MPA-0."]}, "run_times": {"this_calculation": ["The learned potentials MACE-MPA-0, PET-MAD, PET-OMat and PET-OMATPES, relaxation in each, 18 runs: from 22 s (1 atom) to 2.2 min (56 atoms) on 4 vCPUs, summing to 19 min."]}}